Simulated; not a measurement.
{"formula": "Sc4CoPd3", "space_group": "P4/mmm", "property": "orbital make-up of the electronic states", "method": {"name": "r²SCAN, with Löwdin's projections of the states", "program": "our DFT code", "known_error": "In our tests on 61 crystals, our DFT code and VASP agreed within 0.05 eV on a centre and 1 point on a share nine times in ten, but another choice of orbitals often changes a share by 10 to 60% of itself, and typically moves a centre by 0.1 eV, or by 0.3 for an early metal's d and 0.7 for a metal's p."}, "notes": ["Our DFT code projects the states on free atoms' orbitals, made orthogonal by Löwdin's method, and our own script averages over energy, so counts and shares are approximate.", "A shell's centre is the mean energy of the middle 80% of its filled states, over all its element's atoms, and its marks are the means around their 10% and 90% points. Its count includes its share of the bonds, so a formally empty shell has one too.", "Energies are from the Fermi level, and states are counted down to −12 eV, or −17 for Sc 3d. A shell may have gaps between its marks, so its centre is a mean and needn't be a level. Weight in a distant band can pull a mark far out, and the centre too.", "Densities of states are of both spins, and are converged to about 5%, except beside narrow peaks and in dips. Those at the Fermi level are averaged over about 0.1 eV, so beside a steep edge they take in its tail.", "The rest of the states lies in shells that aren't named, such as most elements' outer s, or in no orbital, as between the atoms. Most metals' empty p shells aren't projected on, so their neighbours' counts and shares take in part of that weight.", "The d shell of Sc is wide enough to take in part of the neighbours' states, so its weight in the filled states and at the Fermi level can be too high.", "The remaining notes are on the crystal's structure and ground state.", "r²SCAN puts the magnetic metals Cr, Fe and Co too low in energy beside many of their compounds, so one that has been made can seem unstable, most of all where that element is among its competing phases.", "r²SCAN can give a metal moments that are too large, or that the real one lacks, and can choose the wrong order."], "structure": {"cell": {"a": 3.265, "c": 13.005}, "sites": [["Sc", "2g", 0, 0, 0.1166], ["Sc", "2g", 0, 0, 0.3723], ["Co", "1c", 0.5, 0.5, 0], ["Pd", "1d", 0.5, 0.5, 0.5], ["Pd", "2h", 0.5, 0.5, 0.2487]], "relaxed_in": "r²SCAN", "starting_structure": "a calculated one from the Alexandria database"}, "values": {"filled_shells": {"Sc 3d": {"electrons_per_atom": 1.8, "centre_eV": -2.29, "lower_mark_eV": -4.5, "upper_mark_eV": -0.4}, "Co 3d": {"electrons_per_atom": 7.8, "centre_eV": -2.1, "lower_mark_eV": -3.3, "upper_mark_eV": -1.2}, "Pd 4d": {"electrons_per_atom": 9.3, "centre_eV": -3.77, "lower_mark_eV": -4.6, "upper_mark_eV": -2.6}}, "states_at_the_fermi_level_per_eV_per_atom": 0.51, "mean_states_per_eV_per_atom_in_ranges_from_the_fermi_level": {"−1.5 to 0 eV": 0.63, "−0.3 to 0 eV": 0.43, "0 to 0.3 eV": 0.64, "0 to 1.5 eV": 1.0}, "shares_at_the_fermi_level_percent": {"Sc 3d": 50, "Pd 4d": 13, "Co 3d": 5, "the rest": 31}, "states_at_the_fermi_level_per_eV_per_atom_of_its_element": {"Sc 3d": 0.51, "Co 3d": 0.22, "Pd 4d": 0.17}}, "ground_state": {"method": "r²SCAN", "program": "our DFT code", "energy_above_hull_meV_per_atom": 7, "magnetic_order": "antiferromagnetic"}, "notes_on_the_results": {"notes": ["Within 1.5 eV of the Fermi level the density of states, per eV and atom and averaged over about 0.1 eV, is highest (1.61) at +1.20 eV. Within 1.5 eV of the Fermi level it is lowest (0.41) at −0.90 eV."]}, "run_times": {"this_property": ["Our DFT code, r²SCAN single point with density of states (16 atoms, 363 k-points, 1,200-point k-mesh for the density of states, spin-polarised): 53 s on 16 vCPUs (AMD EPYC)."]}}